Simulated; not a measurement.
{"formula": "VW", "space_group": "P2_1/m", "property": "electric field gradients and quadrupole couplings", "method": {"name": "r²SCAN", "program": "dft", "known_error": "In our tests on 74 crystals, 83 quadrupole couplings of various elements lay typically 10% from the measured ones, and within 25% four times in five, though small ones can be far off."}, "notes": ["The gradients are for atoms at rest. Vzz is the tensor's principal value of largest size. A coupling is the size of eQVzz/h, for the isotope's tabulated quadrupole moment Q (Stone, IAEA, INDC(NDS)-0833, 2021).", "Spin–orbit coupling is left out, which can move the gradients at and beside W. In our tests it moved some heavy elements' by next to nothing, and Bi's in Bi₂Se₃ by over half.", "We haven't compared a gradient at W with measurement, so the known error doesn't cover it."], "caution": "Some of these results are doubtful; see the notes after them.", "structure": {"cell": {"a": 2.705, "b": 4.345, "c": 5.046, "beta": 100.66}, "sites": [["V", "2e", 0.1259, 0.25, 0.3785], ["W", "2e", 0.6235, 0.25, 0.8706]], "relaxed_in": "r²SCAN", "starting_structure": "a calculated one from the Alexandria database"}, "values": {"sites": {"V": {"Vzz_1e21_V_per_m2": 0.87, "asymmetry": 0.8, "Vzz_axis": "towards a neighbouring V", "isotope": "51V", "quadrupole_coupling_size_MHz": 1.1, "highest_NQR_line_MHz": 0.219}, "W": {"Vzz_1e21_V_per_m2": -5.36, "asymmetry": 0.97}}}, "ground_state": {"method": "r²SCAN", "program": "dft", "energy_above_hull_meV_per_atom": 10, "magnetic_order": "none"}, "notes_on_the_results": {"notes": ["By Löwdin's projections, V's d orbitals hold 3.95 electrons, and dxy + dx²−y² − (dxz + dyz)/2 − dz² is +0.05, with z along the axis of Vzz. These counts move charge from anions to cations, so they compare only between sites with like neighbours, and to about 0.03 electron. A positive imbalance makes Vzz more positive, but uneven p orbitals, which aren't counted, often outweigh it.", "At W, a coarser mesh of k-points may change the gradient by up to a quarter, or by 0.04 × 10²¹ V/m² where it is small.", "Where the asymmetry is near 1, Vzz's sign and axis say little.", "The remaining notes are on the crystal's structure and ground state.", "The crystal lies 10 meV per atom above another structure of this formula, one from OQMD in space group Imma."]}, "run_times": {"this_property": ["r²SCAN single point with electric field gradients, 2 runs (4 atoms): 23 s (6,600 k-points) and 48 s (16,848 k-points) on 16 vCPUs (Intel Xeon).", "r²SCAN single point (4 atoms, 3,456 k-points): 31 s on 16 vCPUs (Intel Xeon).", "Together these used 27 vCPU-minutes."]}}